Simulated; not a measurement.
{"material": "amorphous SiO₂/largely crystalline HfO₂ with an oxide layer of Li", "family": "dipole layers between amorphous silica and largely crystalline hafnia", "design": {"dopant": "Li", "codopant": null, "share": 50}, "added_cations_1e14_per_cm2": {"Li": 7.26}, "method": "Learned potentials made this structure. NEP89 quenched the two films, and PET-MAD relaxed them, and then, with every mass set to 25 u, melted the middle of the stack at 5000 K, held it at 3200 K for 4.5 ps, cooled it to 1400 K in 9 ps and then to 100 K, and relaxed it. r²SCAN at 500 eV (PAW, Γ point, dipole correction) then relaxed it for up to 12 steps, towards 0.12 eV/Å. Atoms tagged 0 stayed where the potentials put them, and those tagged 2 moved as one body. The undoped stacks' and crystalline oxides' values were calculated beforehand in the DFT code, with the same PAW files. A threshold shift is the vacuum step of a blank, which is the same stack with a layer of HfO₂, less this stack's.", "check_against_measurements": "This method missed its check: for six elements, differences between mean shifts were 0.32 V off, where 0.25 was allowed and predicting no change gives 0.44. That supports a large change's direction, and not its size. The other quantities are unchecked. No measured shift was compared for Li.", "limits": "There is no silicon channel, gate metal or fixed charge, and the layer was put at the interface by hand. The potentials have no explicit long-range electrostatics. PET-MAD's energies favour large dipoles more than r²SCAN's do, so it probably exaggerates differences between layers. The slab's free faces can set its gap. The melt's height is fixed by an assumed volume for each oxide, which the added thickness mostly repeats.", "note": "This is one small glass. Its step scatters from glass to glass by 0.6 to 1.2 V, depending on the layer, so only the mean of many is a prediction. A state's shares are as the DFT code divides it among the atoms, and another division would give other shares.", "zero_of_the_shifts": "The blank only adds HfO₂ to HfO₂, which should shift nothing, yet its vacuum step lies 0.26 ± 0.05 V from that of the stack with no layer, for an unknown cause. So the zero of these shifts is unsure by about that much, and those from the blank were mostly more negative than the measured ones.", "threshold_shift_of_all_cells_V": {"mean": -0.852, "standard_error": 0.079, "cells": 126, "mean_from_the_stack_with_no_layer": -0.586}, "r2SCAN": {"vacuum_step_hafnia_less_silica_eV": 0.017, "slab_gap_eV": 3.825, "highest_filled_state_shares": {"Si": 0.0, "O": 0.95, "Hf": 0.05, "Li": 0.01}, "lowest_empty_state_shares": {"Si": 0.14, "O": 0.55, "Hf": 0.23, "Li": 0.07}, "threshold_shift_V": -1.49, "largest_force_left_eV_per_angstrom": 0.099, "dopants": {"Li": {"effective_coordination_number": 2.68, "oxygen_bond_angstrom": 1.9, "share_of_its_oxygens_on_Si": 0.5, "share_of_its_oxygens_on_Hf": 0.78}}, "Si_O_Si_bridges": 43, "oxygens_on_one_Si": 10, "O_O_bonds": 0}, "structure_from_the_learned_potentials": {"cell_angstrom": [10.5, 10.5, 27.0], "elements": "Si Si O O O O O Si O O Si O O O Si O O O Si O O Si Si O O O O Si O O O O Si O Si O Si O Si O O O O O Si O Si Si Si O O Si Si O O O O O O Si O O O O O Si O Si Si O Si O O O O Hf O Hf Hf Hf O O O O O O Hf Hf Hf O O O Hf Hf Hf O O O O O Hf O O O O Hf Hf O O Hf O Hf O O O Hf Hf O O O Hf Hf O O Hf O Hf Hf O Hf O Hf O O O O O O O O O O O O O O Li Li Li Li O Li O Li Li Li", "tags": "000111010100000011001001000110110001111011011111100000000101101100010110222122122112112112122112112122221111222212121212121111222122111111112222111111111111", "positions_angstrom": [[7.484, 8.54, 6.011], [7.099, 0.85, 6.0], [1.597, 6.34, 5.669], [1.952, 10.478, 13.37], [5.359, 4.292, 12.115], [9.412, 9.996, 13.244], [4.735, 9.194, 8.678], [0.666, 9.616, 10.131], [6.748, 2.186, 5.133], [0.783, 0.635, 10.677], [2.865, 2.581, 6.136], [6.34, 3.605, 7.244], [8.898, 7.745, 6.058], [1.711, 3.65, 5.699], [1.023, 4.974, 6.31], [5.766, 0.5, 6.899], [2.809, 5.076, 12.209], [8.004, 4.519, 11.658], [5.43, 6.338, 5.774], [4.28, 2.982, 5.496], [6.579, 2.531, 10.587], [6.027, 9.98, 8.15], [9.657, 0.68, 7.83], [9.943, 2.79, 11.219], [5.428, 6.012, 7.39], [2.886, 7.628, 7.626], [1.308, 4.886, 7.912], [3.793, 3.842, 11.781], [1.496, 6.259, 10.203], [9.919, 5.189, 6.118], [6.617, 0.233, 9.442], [0.123, 5.173, 12.187], [6.574, 5.019, 8.026], [10.076, 2.051, 8.624], [5.82, 3.424, 5.703], [1.76, 2.784, 9.892], [5.741, 1.149, 10.501], [3.273, 2.461, 12.449], [1.498, 5.998, 11.812], [6.456, 7.503, 5.345], [4.255, 1.351, 9.785], [9.816, 4.953, 9.729], [7.07, 8.876, 7.559], [1.738, 7.236, 12.801], [6.568, 4.084, 11.011], [6.448, 4.933, 9.624], [9.551, 4.393, 11.239], [2.838, 1.361, 13.746], [8.296, 8.78, 12.978], [3.097, 2.569, 7.735], [2.08, 8.963, 5.539], [1.762, 10.338, 6.37], [2.645, 7.499, 6.021], [8.332, 1.097, 7.019], [2.472, 10.2, 7.814], [7.482, 9.965, 5.199], [10.321, 6.966, 8.069], [2.169, 8.966, 9.842], [4.007, 6.961, 5.332], [0.525, 5.787, 9.007], [2.035, 2.244, 14.795], [2.395, 1.121, 5.615], [9.909, 9.91, 8.959], [3.917, 3.831, 10.139], [0.201, 0.15, 6.699], [9.241, 6.435, 6.948], [7.943, 5.784, 7.639], [0.357, 2.06, 10.073], [3.154, 8.936, 8.547], [0.072, 8.676, 11.255], [3.27, 2.579, 9.328], [5.884, 4.93, 5.047], [5.484, 4.305, 19.937], [5.487, 7.806, 19.93], [8.012, 0.812, 20.131], [9.541, 6.275, 15.088], [8.009, 7.81, 20.128], [4.228, 0.805, 21.514], [5.864, 0.61, 17.782], [9.478, 4.308, 21.526], [2.758, 7.802, 20.121], [7.792, 6.93, 15.548], [7.682, 1.99, 13.803], [0.237, 0.818, 19.933], [4.096, 5.704, 15.051], [1.44, 6.02, 18.334], [4.229, 4.304, 21.52], [6.276, 0.639, 14.043], [4.399, 8.086, 17.944], [5.518, 2.558, 21.894], [9.309, 4.292, 14.755], [0.234, 4.306, 19.943], [9.478, 7.809, 21.515], [8.165, 2.865, 15.715], [0.731, 7.878, 17.443], [3.078, 2.551, 21.949], [1.373, 9.708, 18.194], [5.699, 0.439, 11.925], [0.27, 9.56, 21.877], [6.516, 4.068, 15.951], [1.646, 9.556, 20.41], [0.236, 7.804, 19.932], [2.762, 0.809, 20.124], [3.079, 9.554, 21.935], [5.842, 7.929, 16.696], [0.639, 8.908, 13.419], [3.003, 5.51, 16.668], [4.395, 5.983, 18.066], [8.328, 6.064, 21.948], [9.481, 0.81, 21.517], [5.489, 0.816, 19.935], [1.642, 2.556, 20.423], [9.674, 6.477, 17.175], [5.518, 9.557, 21.882], [6.446, 2.523, 18.346], [6.894, 6.058, 20.419], [10.339, 0.514, 17.851], [8.009, 4.309, 20.14], [8.876, 3.685, 17.444], [3.08, 6.058, 21.945], [7.766, 7.701, 17.418], [6.897, 9.56, 20.418], [1.072, 2.493, 18.154], [9.284, 7.53, 13.44], [5.744, 4.376, 17.779], [6.613, 1.066, 15.993], [4.227, 7.803, 21.509], [1.642, 6.053, 20.422], [8.331, 9.559, 21.946], [0.128, 4.325, 17.83], [0.268, 6.06, 21.894], [6.894, 2.56, 20.425], [7.719, 8.528, 11.51], [9.47, 9.133, 17.546], [4.224, 10.091, 17.732], [2.752, 7.64, 16.869], [7.032, 6.037, 18.322], [4.32, 0.963, 14.289], [9.568, 1.382, 16.294], [3.961, 3.695, 16.976], [8.33, 2.558, 21.953], [5.518, 6.057, 21.886], [0.27, 2.555, 21.896], [2.758, 4.305, 20.137], [0.512, 7.962, 15.315], [6.943, 9.247, 13.815], [9.205, 1.349, 12.935], [0.691, 3.49, 14.799], [8.794, 8.606, 10.123], [3.261, 6.411, 13.667], [6.962, 9.554, 18.341], [4.789, 3.869, 15.146], [1.166, 4.733, 16.112], [6.08, 9.127, 11.864], [5.898, 6.536, 15.364], [2.481, 2.448, 16.653]]}, "structure_after_r2SCAN": {"cell_angstrom": [10.5, 10.5, 27.0], "elements": "Si Si O O O O O Si O O Si O O O Si O O O Si O O Si Si O O O O Si O O O O Si O Si O Si O Si O O O O O Si O Si Si Si O O Si Si O O O O O O Si O O O O O Si O Si Si O Si O O O O Hf O Hf Hf Hf O O O O O O Hf Hf Hf O O O Hf Hf Hf O O O O O Hf O O O O Hf Hf O O Hf O Hf O O O Hf Hf O O O Hf Hf O O Hf O Hf Hf O Hf O Hf O O O O O O O O O O O O O O Li Li Li Li O Li O Li Li Li", "tags": "000111010100000011001001000110110001111011011111100000000101101100010110222122122112112112122112112122221111222212121212121111222122111111112222111111111111", "positions_angstrom": [[7.484, 8.54, 6.011], [7.099, 0.85, 6.0], [1.597, 6.34, 5.669], [1.89, 10.69, 13.289], [5.363, 4.376, 12.055], [9.372, 10.194, 13.062], [4.735, 9.194, 8.678], [0.655, 9.634, 10.072], [6.748, 2.186, 5.133], [0.828, 0.65, 10.595], [2.865, 2.581, 6.136], [6.34, 3.605, 7.244], [8.898, 7.745, 6.058], [1.711, 3.65, 5.699], [1.023, 4.974, 6.31], [5.766, 0.5, 6.899], [2.872, 5.27, 12.129], [8.03, 4.576, 11.626], [5.43, 6.338, 5.774], [4.28, 2.982, 5.496], [6.6, 2.589, 10.526], [6.027, 9.98, 8.15], [9.657, 0.68, 7.83], [9.96, 2.813, 11.223], [5.428, 6.012, 7.39], [2.886, 7.628, 7.626], [1.308, 4.886, 7.912], [3.791, 3.989, 11.699], [1.489, 6.321, 10.168], [9.919, 5.189, 6.118], [6.601, 0.282, 9.412], [0.171, 5.209, 12.16], [6.574, 5.019, 8.026], [10.076, 2.051, 8.624], [5.82, 3.424, 5.703], [1.744, 2.854, 9.873], [5.734, 1.225, 10.452], [3.222, 2.63, 12.342], [1.494, 6.106, 11.784], [6.456, 7.503, 5.345], [4.251, 1.437, 9.754], [9.833, 4.946, 9.716], [7.07, 8.876, 7.559], [1.685, 7.386, 12.724], [6.599, 4.126, 11.001], [6.455, 4.979, 9.617], [9.579, 4.42, 11.24], [2.76, 1.578, 13.668], [8.242, 8.982, 12.87], [3.097, 2.569, 7.735], [2.08, 8.963, 5.539], [1.762, 10.338, 6.37], [2.645, 7.499, 6.021], [8.332, 1.097, 7.019], [2.472, 10.2, 7.814], [7.482, 9.965, 5.199], [10.321, 6.966, 8.069], [2.164, 8.964, 9.832], [4.007, 6.961, 5.332], [0.526, 5.792, 9.002], [1.923, 2.522, 14.643], [2.395, 1.121, 5.615], [9.89, 9.913, 8.924], [3.895, 3.952, 10.056], [0.201, 0.15, 6.699], [9.241, 6.435, 6.948], [7.943, 5.784, 7.639], [0.366, 2.086, 10.066], [3.154, 8.936, 8.547], [0.002, 8.713, 11.167], [3.257, 2.655, 9.324], [5.884, 4.93, 5.047], [5.311, 4.794, 19.701], [5.313, 8.295, 19.695], [7.838, 1.301, 19.896], [9.441, 6.54, 14.985], [7.835, 8.299, 19.892], [4.054, 1.294, 21.279], [5.675, 1.086, 17.59], [9.304, 4.797, 21.29], [2.584, 8.292, 19.886], [7.689, 7.261, 15.381], [7.539, 2.252, 13.598], [0.064, 1.308, 19.697], [4.018, 6.195, 14.86], [1.318, 6.466, 18.097], [4.056, 4.793, 21.284], [6.2, 0.874, 13.944], [4.264, 8.557, 17.696], [5.344, 3.047, 21.658], [9.126, 4.598, 14.513], [0.06, 4.795, 19.708], [9.304, 8.298, 21.279], [7.981, 3.243, 15.518], [0.585, 8.326, 17.268], [2.905, 3.04, 21.713], [1.202, 10.187, 17.962], [5.623, 0.545, 11.874], [0.096, 10.049, 21.642], [6.359, 4.488, 15.731], [1.472, 10.045, 20.174], [0.062, 8.294, 19.697], [2.588, 1.298, 19.888], [2.905, 10.043, 21.7], [5.71, 8.415, 16.438], [0.587, 9.108, 13.306], [2.833, 6.0, 16.413], [4.218, 6.461, 17.818], [8.154, 6.553, 21.712], [9.308, 1.299, 21.282], [5.315, 1.305, 19.699], [1.468, 3.045, 20.187], [9.519, 6.912, 17.06], [5.344, 10.046, 21.646], [6.277, 3.012, 18.109], [6.72, 6.547, 20.184], [10.166, 0.96, 17.615], [7.836, 4.798, 19.904], [8.751, 4.101, 17.208], [2.906, 6.548, 21.71], [7.632, 8.147, 17.183], [6.723, 10.049, 20.182], [0.946, 2.978, 17.924], [9.223, 7.72, 13.299], [5.564, 4.856, 17.546], [6.541, 1.48, 15.84], [4.053, 8.292, 21.274], [1.468, 6.542, 20.186], [8.157, 10.048, 21.71], [-0.018, 4.776, 17.62], [0.094, 6.55, 21.658], [6.72, 3.049, 20.189], [7.612, 8.681, 11.431], [9.308, 9.593, 17.293], [4.048, 10.561, 17.507], [2.598, 8.127, 16.648], [6.847, 6.509, 18.088], [4.235, 1.185, 14.218], [9.484, 1.81, 16.009], [3.772, 4.179, 16.72], [8.156, 3.047, 21.718], [5.344, 6.546, 21.651], [0.096, 3.044, 21.661], [2.584, 4.794, 19.901], [0.382, 8.288, 15.164], [6.93, 9.496, 13.74], [9.159, 1.552, 12.972], [0.539, 3.775, 14.649], [8.805, 8.608, 10.141], [3.343, 6.786, 13.381], [6.781, 10.036, 18.113], [4.664, 4.363, 14.945], [0.928, 5.253, 15.824], [5.986, 9.244, 11.901], [5.8, 7.019, 15.141], [2.383, 2.85, 16.479]]}, "run_times": ["melt and quench of 2 cells with the learned potential PET-MAD, 64 runs (156 atoms): 1,979 to 5,468 s each on 4 vCPUs (AMD EPYC, Intel Xeon).", "r²SCAN relaxation, 126 runs (156 atoms): 79 to 797 s each on 16 vCPUs (AMD EPYC, Intel Xeon).", "HSE06 single point, 4 runs (156 atoms): 360 to 636 s each on 16 vCPUs (AMD EPYC, Intel Xeon)."]}